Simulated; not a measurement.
{"formula": "SrYSi4N7", "space_group": "P6_3mc", "property": "vacancy", "of": {"defect": "Y vacancy", "ends_as": "Sr on Y's site beside a vacancy of Sr", "charge": 0}, "method": {"name": "r²SCAN supercell, relaxed in a fixed cell", "program": "dft", "known_error": "In 25 pure metals the vacancy's energy was 0.3 eV from the measured one on average and up to 1.1 eV off, and five vacancies other than O's in compounds with a gap were 0.2 to 1.1 eV too low; no alloy or metallic compound was checked, and of magnetic compounds only two oxides, whose O vacancies were 0.3 and 0.9 eV too high."}, "notes": ["It is in a supercell of 78 atoms that repeats every 10.4 Å.", "In the compound the chemical potential of Y is at most its element's, and wherever it is lower, the vacancy costs less by as much.", "Only the neutral defect was calculated, though in a crystal with a gap a charged one may cost less.", "The remaining notes are on the crystal's structure and ground state.", "The gap in r²SCAN is typically 20 to 30% too narrow, by our tests."], "caution": "Some of these results are doubtful; see the notes after them.", "structure": {"cell": {"a": 6.017, "c": 9.812}, "sites": [["Sr", "2b", "1/3", "2/3", 0], ["Y", "2b", "1/3", "2/3", 0.3696], ["Si", "2a", 0, 0, 0.4463], ["Si", "6c", 0.1738, 0.8262, 0.6791], ["N", "2a", 0, 0, 0.2556], ["N", "6c", 0.1527, 0.8473, 0.5065], ["N", "6c", 0.4882, 0.5118, 0.7309]], "relaxed_in": "r²SCAN", "starting_structure": "a calculated one from the Materials Project"}, "values": {"formation_energy_with_its_atom_put_in_its_element_eV": 11.39, "the_same_with_no_atom_moved_eV": 13.08, "element_as": "hcp Y (space group P6_3/mmc, ferromagnetic in r²SCAN, unlike the real metal; the moments lower that metal by about 40 meV per Y atom)", "change_of_net_moment_muB": null}, "ground_state": {"method": "r²SCAN", "program": "dft", "energy_above_hull_meV_per_atom": 0, "magnetic_order": "none"}, "notes_on_the_results": {"notes": ["Relaxing moves the nearest atoms: 6 N by 0.04 to 0.20 Å outwards. One Sr atom moves into the empty site and leaves its own, so the defect is an antisite beside a vacancy of Sr. The distances that shorten by 0.4 Å or more, to under 3.6 Å, are 3 N–Sr from 3.04 to 2.40 Å, 3 N–Sr from 5.37 to 2.46 Å, 2 Si–Sr from 5.62 to 3.58 Å, 1 Si–Sr from 5.43 to 3.57 Å and 1 N–Sr from 4.22 to 3.58 Å.", "It has a moment of 2.98 μB. A state with another net moment lies within 0.03 eV of this one, so its moment is unsure. The crystal's gap in r²SCAN is 3.43 eV, and the vacancy leaves 3.0 empty states about 0.1 eV above the valence band.", "Many real oxides, nitrides and halides trap a hole on one or two anions beside a cation's vacancy, and a functional without exact exchange tends to spread it. So such a vacancy's empty levels may lie much deeper in the gap, and nothing here shows that it is a shallow acceptor.", "One Sr lies 6.0 Å away, about as far as the supercell reaches, yet its bond to one N, which is 4.7 Å from the defect, goes from 3.01 to 2.84 Å. So the distortion may be that of the defect and its copies together, and a lone one's may differ. Those distances are from the nearer of the moved atom's old and new sites. A learned potential (PET-OMat) gave DFT its first guess, and found no other low minimum by pushing the atoms around this vacancy. Five further starting structures for DFT had a new bond between two of the vacancy's anions, or one anion moved into the empty site. Those gave no clearly lower form. The potential also relaxed nearby atoms of other elements into the empty site. Only its lowest result was a further starting structure for DFT, with one Sr moved in from 3.7 Å away. That led to the lowest form. No run began with a new bond between the anions around the site that the Sr left, which might lower the form with the moved Sr. A form with the site still empty could persist behind a barrier, which wasn't calculated. Such a search can miss a still lower form. Also relaxed: the same site from the undistorted crystal, 0.69 eV higher (its largest move is Sr's 0.38 Å); the same site from its first guess, 0.74 eV higher (its largest move is Sr's 0.41 Å); the same site from a starting structure with an anion in the empty site, 2.55 eV higher (its largest move is N's 2.31 Å and its shortest new contact is N–N at 1.22 Å); the same site from a starting structure with an anion in the empty site, 3.37 eV higher. Part of that comparison is only on the relaxation's coarser k-points."]}, "run_times": {"this_property": ["The learned potential PET-OMat, relaxations of a supercell with a vacancy (77 atoms, 1 defect position): 4.1 min on 16 vCPUs (AMD EPYC).", "r²SCAN relaxation in a fixed cell, 14 runs (77 atoms, 9 k-points): from 17 s (5 steps) to 76 s (spin-polarised, 8 steps) on 16 vCPUs (AMD EPYC), summing to 11 min.", "r²SCAN single point, 25 runs (77 atoms): from 12 s (9 k-points) to 39 s (9 k-points, spin-polarised) on 16 vCPUs (AMD EPYC), summing to 12 min.", "r²SCAN single point, 2 runs (26 atoms): 10 s (3×3×3 k-mesh) and 11 s (75 k-points) on 4 vCPUs (AMD EPYC).", "r²SCAN relaxation in a fixed cell, 2 runs (9 k-points): 3.3 min (78 atoms, 6 steps) and 8.3 min (77 atoms, 5 steps) on 4 vCPUs (Intel Xeon).", "r²SCAN relaxation in a fixed cell, 2 runs (77 atoms, 9 k-points, spin-polarised): 72 s (5 steps) and 2.5 min (7 steps) on 16 vCPUs (Intel Xeon).", "r²SCAN single point, 7 runs (77 atoms, 9 k-points, spin-polarised): 60 s to 7.6 min each on 4 vCPUs (Intel Xeon), summing to 25 min.", "r²SCAN single point (77 atoms, 25 k-points, spin-polarised): 4.5 min on 16 vCPUs (Intel Xeon).", "Together these used 12 vCPU-hours.", "Its runs, timed or not, include those on the perfect crystal, but not any shared ones behind its element's energy.", "Besides those, the learned potential PET-OMat, relaxations with an atom of another element moved into the empty site: 8 min on 16 vCPUs (Intel Xeon), for 64 vacancies at once."]}}